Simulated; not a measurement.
{"material": "Sn on InGaAs₂(110)", "family": "semiconductors under one contact", "design": {"semiconductor": "InGaAs2", "face": "(110)", "contact": "Sn"}, "name": "Sn on InGaAs₂(110)", "semiconductor": "InGaAs2", "semiconductor_face": "(110)", "contact": "Sn", "contact_structure": "white tin", "contact_space_group": "I4_1/amd", "spin": "none, so any magnetic order is left out", "terminating_element": null, "segregated_element": null, "method": "Periodic cells of alternating semiconductor and contact, each with two interfaces and its own orientation of the contact, which takes the strain. The learned potential PET-MAD chose each cell's endings and arrangement. Our DFT code then relaxed all but the semiconductor's middle in r²SCAN (PAW, 480 eV). A barrier joins r²SCAN's Fermi level to the bulk's HSE06 band edges through the electrostatic potential in that middle, with spin–orbit coupling in the valence edge. It and the interface energy are means of the cell's two interfaces. The interface energy is against the bulk semiconductor and the strained contact, whose strain energy is the learned potential's, at the chemical potentials given, which are in the middle of any range that is left free, and against the pure element for any added atoms. That with no reservoir has each cell at the potentials that favour it least, of those that the two crystals allow with the difference between the two mixed elements held as given. A relaxation has settled once its forces are under 0.12 eV/Å and the next step promises under 0.03 eV, or once they are under 0.35 eV/Å and two steps have gained under 0.03 eV.", "check_against_measurements": {"summary": "The calculated electron barriers were compared with 84 published values, for cleanly laid metals and a few silicides on 16 semiconductors, and their difference between two semiconductors under one contact was 0.42 eV off (root mean square), or 0.38 eV without two partly finished cases. Diamond, SiC, GaN and ZnO were then set aside, as their barriers had been 0.6 to 1.2 eV off in separate checks of changing the contact, and on the other eleven it was 0.30 eV off, against 0.58 eV for predicting none, with barriers that were 0.16 eV too low on average, and nearly 0.4 eV on ZnS, ZnTe and CdTe. The difference between two contacts on one III–V crystal was worse than predicting none, and so was that between two nitrides or other such compounds on Si or Ge. On Ge, counting a later comparison, six of the seven contacts that were calculated under 0.35 eV measure 0.49 to 0.60. The ordered alloys, InAs, GaSb, AlSb, AlP, BP, BAs, BeTe, CdSe, the polar faces of CdS, compound contacts on any of these but Si and Ge, hole barriers, interface energies and the effect of changing the face are unchecked.", "properties": {"electron barrier": {"bar": "missed, with an error in a change of 0.42 eV, against a bar of 0.40 and 1.50 for predicting no change, once two partly finished cases are counted", "least_change_taken_as_resolved": "0.45 eV"}}, "failed": {"a barrier's change between two contacts on one III–V crystal": "an error in a change of 0.22 eV, against a bar of 0.40 and 0.17 for predicting no change", "a barrier's change between two nitrides or other such compounds on Si or Ge": "an error in a change of 0.36 eV, against a bar of 0.40 and 0.26 for predicting no change"}}, "notes": ["arsenic's chemical potential is against its layers as r²SCAN relaxed them, which lie much further apart than in grey arsenic", "every interface is clean and at 0 K; the search lets the outer 3 to 4 Å of each crystal mix, which for a reactive metal can take up most or all of the contact, as that may be only 11 Å thick", "the search is short and can miss the lowest arrangement, and the barriers have no image lowering or band bending", "the k-mesh is shifted to leave out the zone's centre, so states at a band's very edge aren't sampled; a negative barrier means that the Fermi level lies in the band, and its size is rough", "VASP supplied the band edges' small steps from the k-mesh to the true extrema, and the spin–orbit shift", "the two mixed elements' chemical potentials differ as the energies of formation of InAs and GaAs do, or as nearly as the contact allows", "InGaAs₂ is an ordered crystal, which stands for the alloy with equal parts"], "caution": "Some of these results are doubtful; see the notes after them.", "electron_barrier_eV": -0.11, "hole_barrier_eV": 0.62, "hse06_band_gap_eV": 0.52, "interface_energy_J_per_m2": 0.42, "interface_energy_with_no_reservoir_J_per_m2": 0.5, "values_are": "means over the cells", "cells_without_a_result": 0, "barrier_standard_error_eV": 0.07, "barrier_standard_error_is": "from the 0.14 eV by which such a contact's cells usually scatter", "chemical_potentials_against_the_elements_eV": {"In": -0.36, "Ga": -0.49, "As": -0.36, "Sn": 0.0}, "cells": [{"contact_face": "(100)", "contact_strains_percent": [4.3, 0.6], "area_angstrom2": 98.4, "formula": "As49Ga22In24Sn47", "electron_barrier_eV": -0.03, "hole_barrier_eV": 0.55, "interface_energy_J_per_m2": 0.42, "k_mesh": [4, 2, 1], "largest_force_eV_per_angstrom": 0.117, "relaxation_settled": true, "thickest_mixed_layer_angstrom": 0.3, "contact_atoms": 47, "contact_atoms_over_3.6_angstrom_from_the_semiconductors": 31, "structure_from_the_learned_potential": {"lattice_angstrom": [[0.0, 5.92, 0.0], [-16.617, 0.0, 0.0], [-0.17, 2.516, 39.296]], "species": ["Sn", "Sn", "Sn", "Sn", "Sn", "Sn", "Sn", "Sn", "Sn", "Sn", "Sn", "Sn", "Sn", "Sn", "Sn", "Sn", "Sn", "Sn", "As", "As", "Ga", "As", "As", "Ga", "As", "As", "As", "In", "As", "In", "In", "In", "Ga", "Ga", "Ga", "Ga", "As", "As", "As", "As", "As", "In", "As", "In", "As", "In", "As", "In", "Ga", "As", "Ga", "As", "Ga", "As", "Ga", "As", "As", "In", "As", "In", "As", "In", "As", "In", "Ga", "As", "Ga", "As", "Ga", "As", "Ga", "As", "As", "In", "As", "In", "As", "In", "As", "In", "Ga", "As", "Ga", "As", "Ga", "As", "Ga", "As", "As", "As", "As", "As", "In", "In", "In", "In", "Ga", "Ga", "Ga", "Ga", "As", "As", "As", "As", "As", "As", "As", "As", "In", "In", "In", "In", "Sn", "Sn", "As", "Sn", "Sn", "Sn", "Sn", "Sn", "Sn", "Sn", "Sn", "Sn", "Sn", "Sn", "Sn", "Sn", "Sn", "Sn", "Sn", "Sn", "Sn", "Sn", "Sn", "Sn", "Sn", "Sn", "Sn", "Sn", "Sn", "Sn"], "cartesian_positions_angstrom": [[-16.114, 5.138, -16.679], [-13.752, 2.293, -16.805], [-3.782, 5.237, -16.191], [-6.762, 5.041, -16.457], [-10.127, 4.976, -16.694], [-9.791, 1.956, -16.409], [-13.105, 5.28, -16.34], [-6.858, 2.033, -16.485], [-2.882, 2.205, -16.554], [-16.545, 2.264, -15.685], [-8.193, 4.638, -13.784], [-12.774, 4.484, -13.603], [-10.439, 2.847, -13.754], [-5.98, 2.799, -13.77], [-3.251, 3.749, -13.621], [-15.371, 3.327, -13.239], [-16.595, 5.603, -11.594], [-4.024, 5.738, -11.619], [-1.999, 1.541, -11.817], [-14.609, 1.464, -11.455], [-12.478, 6.033, -11.474], [-6.217, 1.37, -11.533], [-10.376, 1.427, -11.507], [-8.31, 5.955, -11.473], [-12.488, 4.637, -9.387], [-8.291, 4.592, -9.392], [-0.043, 4.489, -9.2], [-2.054, 2.802, -9.463], [-4.082, 4.498, -9.275], [-10.402, 3.034, -9.402], [-14.535, 2.98, -9.29], [-6.212, 2.976, -9.401], [-12.441, 5.927, -7.261], [-8.308, 5.931, -7.275], [-16.63, 5.943, -7.211], [-4.152, 5.921, -7.239], [-10.38, 1.4, -7.32], [-14.527, 1.348, -7.259], [-2.086, 1.356, -7.284], [-6.228, 1.372, -7.309], [-12.462, 4.557, -5.193], [-14.54, 2.96, -5.193], [-8.308, 4.557, -5.193], [-10.385, 2.96, -5.193], [-4.154, 4.557, -5.193], [-6.231, 2.96, -5.193], [-16.617, 4.557, -5.193], [-2.077, 2.96, -5.193], [-12.462, 0.0, -3.116], [-14.54, 1.363, -3.116], [-8.308, 0.0, -3.116], [-10.385, 1.363, -3.116], [-4.154, 0.0, -3.116], [-6.231, 1.363, -3.116], [-16.617, 0.0, -3.116], [-2.077, 1.363, -3.116], [-12.462, 4.557, -1.038], [-14.54, 2.96, -1.038], [-8.308, 4.557, -1.038], [-10.385, 2.96, -1.038], [-4.154, 4.557, -1.038], [-6.231, 2.96, -1.038], [-16.617, 4.557, -1.038], [-2.077, 2.96, -1.038], [-12.462, 0.0, 1.038], [-14.54, 1.363, 1.038], [-8.308, 0.0, 1.038], [-10.385, 1.363, 1.038], [-4.154, 0.0, 1.038], [-6.231, 1.363, 1.038], [-16.617, 0.0, 1.038], [-2.077, 1.363, 1.038], [-12.462, 4.557, 3.116], [-14.54, 2.96, 3.116], [-8.308, 4.557, 3.116], [-10.385, 2.96, 3.116], [-4.154, 4.557, 3.116], [-6.231, 2.96, 3.116], [-16.617, 4.557, 3.116], [-2.077, 2.96, 3.116], [-12.462, 0.0, 5.193], [-14.54, 1.363, 5.193], [-8.308, 0.0, 5.193], [-10.385, 1.363, 5.193], [-4.154, 0.0, 5.193], [-6.231, 1.363, 5.193], [-16.617, 0.0, 5.193], [-2.077, 1.363, 5.193], [-8.296, 4.542, 7.249], [-12.456, 4.527, 7.23], [-4.162, 4.554, 7.276], [-0.024, 4.533, 7.244], [-14.552, 2.963, 7.256], [-10.372, 2.946, 7.285], [-6.225, 2.932, 7.307], [-2.1, 2.933, 7.302], [-8.31, 5.924, 9.285], [-12.458, 5.917, 9.254], [-4.158, 5.933, 9.334], [-0.023, 5.899, 9.289], [-14.552, 1.313, 9.293], [-10.386, 1.349, 9.382], [-6.239, 1.373, 9.446], [-2.078, 1.363, 9.427], [-4.139, 4.524, 11.374], [-8.369, 4.489, 11.295], [-12.457, 4.512, 11.274], [-16.591, 4.472, 11.313], [-14.493, 2.877, 11.364], [-6.248, 2.957, 11.59], [-10.436, 2.863, 11.54], [-2.078, 2.888, 11.598], [-4.05, 5.696, 13.754], [-8.47, 5.823, 13.563], [-14.446, 1.472, 13.593], [-12.591, 5.498, 13.736], [-16.574, 5.845, 13.579], [-6.229, 1.563, 14.089], [-2.034, 1.747, 14.199], [-10.628, 1.693, 14.154], [-4.256, 3.501, 15.668], [-8.737, 3.764, 15.538], [-13.238, 3.128, 15.544], [-16.128, 4.475, 16.068], [-2.191, 4.866, 17.318], [-6.464, 4.478, 17.477], [-0.102, 1.66, 16.946], [-7.107, 1.475, 16.98], [-10.142, 1.427, 17.324], [-2.948, 1.768, 17.918], [-10.914, 4.454, 17.439], [-13.85, 0.016, 17.442], [-2.036, 1.729, 20.834], [-5.401, 1.69, 19.677], [-8.536, 1.641, 20.184], [-12.091, 1.724, 19.916], [-15.182, 1.795, 19.709], [-15.2, 4.698, 19.862], [-1.544, 4.68, 20.117], [-5.232, 4.636, 20.413], [-8.592, 4.595, 19.622], [-11.679, 4.672, 20.397]]}, "structure_relaxed_in_r2scan": {"lattice_angstrom": [[0.0, 5.92, 0.0], [-16.617, 0.0, 0.0], [-0.122, 2.555, 39.176]], "species": ["Sn", "Sn", "Sn", "Sn", "Sn", "Sn", "Sn", "Sn", "Sn", "Sn", "Sn", "Sn", "Sn", "Sn", "Sn", "Sn", "Sn", "Sn", "As", "As", "Ga", "As", "As", "Ga", "As", "As", "As", "In", "As", "In", "In", "In", "Ga", "Ga", "Ga", "Ga", "As", "As", "As", "As", "As", "In", "As", "In", "As", "In", "As", "In", "Ga", "As", "Ga", "As", "Ga", "As", "Ga", "As", "As", "In", "As", "In", "As", "In", "As", "In", "Ga", "As", "Ga", "As", "Ga", "As", "Ga", "As", "As", "In", "As", "In", "As", "In", "As", "In", "Ga", "As", "Ga", "As", "Ga", "As", "Ga", "As", "As", "As", "As", "As", "In", "In", "In", "In", "Ga", "Ga", "Ga", "Ga", "As", "As", "As", "As", "As", "As", "As", "As", "In", "In", "In", "In", "Sn", "Sn", "As", "Sn", "Sn", "Sn", "Sn", "Sn", "Sn", "Sn", "Sn", "Sn", "Sn", "Sn", "Sn", "Sn", "Sn", "Sn", "Sn", "Sn", "Sn", "Sn", "Sn", "Sn", "Sn", "Sn", "Sn", "Sn", "Sn", "Sn"], "cartesian_positions_angstrom": [[-16.088, 5.072, -16.42], [-14.002, 2.353, -16.772], [-3.869, 5.21, -16.187], [-6.832, 5.043, -16.473], [-10.27, 4.854, -16.781], [-9.88, 1.822, -16.31], [-13.17, 5.341, -16.317], [-6.981, 2.034, -16.493], [-2.751, 2.143, -16.767], [-16.566, 2.111, -15.465], [-8.172, 4.66, -13.814], [-12.727, 4.533, -13.587], [-10.43, 2.864, -13.724], [-5.984, 2.788, -13.821], [-3.23, 3.795, -13.627], [-15.29, 3.352, -13.186], [-16.585, 5.626, -11.586], [-4.038, 5.764, -11.606], [-1.997, 1.57, -11.844], [-14.573, 1.464, -11.424], [-12.446, 6.046, -11.451], [-6.219, 1.399, -11.547], [-10.348, 1.447, -11.478], [-8.294, 5.952, -11.492], [-12.476, 4.64, -9.369], [-8.282, 4.612, -9.387], [-0.037, 4.483, -9.194], [-2.052, 2.801, -9.481], [-4.076, 4.504, -9.264], [-10.386, 3.047, -9.386], [-14.524, 2.979, -9.279], [-6.208, 2.987, -9.415], [-12.434, 5.929, -7.26], [-8.296, 5.937, -7.279], [-16.627, 5.94, -7.223], [-4.145, 5.928, -7.243], [-10.372, 1.401, -7.312], [-14.524, 1.344, -7.245], [-2.08, 1.363, -7.285], [-6.22, 1.382, -7.312], [-12.462, 4.557, -5.193], [-14.54, 2.96, -5.193], [-8.308, 4.557, -5.193], [-10.385, 2.96, -5.193], [-4.154, 4.557, -5.193], [-6.231, 2.96, -5.193], [-16.617, 4.557, -5.193], [-2.077, 2.96, -5.193], [-12.462, 0.0, -3.116], [-14.54, 1.363, -3.116], [-8.308, 0.0, -3.116], [-10.385, 1.363, -3.116], [-4.154, 0.0, -3.116], [-6.231, 1.363, -3.116], [-16.617, 0.0, -3.116], [-2.077, 1.363, -3.116], [-12.462, 4.557, -1.038], [-14.54, 2.96, -1.038], [-8.308, 4.557, -1.038], [-10.385, 2.96, -1.038], [-4.154, 4.557, -1.038], [-6.231, 2.96, -1.038], [-16.617, 4.557, -1.038], [-2.077, 2.96, -1.038], [-12.462, 0.0, 1.038], [-14.54, 1.363, 1.038], [-8.308, 0.0, 1.038], [-10.385, 1.363, 1.038], [-4.154, 0.0, 1.038], [-6.231, 1.363, 1.038], [-16.617, 0.0, 1.038], [-2.077, 1.363, 1.038], [-12.462, 4.557, 3.116], [-14.54, 2.96, 3.116], [-8.308, 4.557, 3.116], [-10.385, 2.96, 3.116], [-4.154, 4.557, 3.116], [-6.231, 2.96, 3.116], [-16.617, 4.557, 3.116], [-2.077, 2.96, 3.116], [-12.462, 0.0, 5.193], [-14.54, 1.363, 5.193], [-8.308, 0.0, 5.193], [-10.385, 1.363, 5.193], [-4.154, 0.0, 5.193], [-6.231, 1.363, 5.193], [-16.617, 0.0, 5.193], [-2.077, 1.363, 5.193], [-8.299, 4.546, 7.252], [-12.458, 4.531, 7.229], [-4.166, 4.56, 7.278], [-0.026, 4.539, 7.241], [-14.553, 2.966, 7.26], [-10.374, 2.947, 7.294], [-6.228, 2.933, 7.32], [-2.101, 2.937, 7.31], [-8.315, 5.914, 9.304], [-12.454, 5.92, 9.257], [-4.164, 5.937, 9.344], [-0.027, 5.908, 9.291], [-14.551, 1.316, 9.29], [-10.388, 1.35, 9.385], [-6.248, 1.372, 9.456], [-2.083, 1.37, 9.431], [-4.139, 4.528, 11.378], [-8.379, 4.484, 11.319], [-12.445, 4.509, 11.27], [-16.607, 4.487, 11.305], [-14.502, 2.902, 11.353], [-6.246, 2.968, 11.601], [-10.439, 2.83, 11.575], [-2.082, 2.884, 11.621], [-4.052, 5.692, 13.783], [-8.448, 5.847, 13.568], [-14.481, 1.496, 13.571], [-12.604, 5.548, 13.715], [-16.589, 5.838, 13.595], [-6.205, 1.597, 14.128], [-2.035, 1.774, 14.249], [-10.617, 1.705, 14.216], [-4.193, 3.459, 15.62], [-8.722, 3.776, 15.551], [-13.254, 3.144, 15.451], [-16.115, 4.382, 16.044], [-2.21, 5.083, 17.181], [-6.359, 4.437, 17.566], [-0.07, 1.621, 16.972], [-7.165, 1.395, 16.952], [-10.184, 1.392, 17.359], [-2.779, 1.982, 18.096], [-11.009, 4.449, 17.36], [-13.9, 0.172, 17.332], [-1.914, 1.663, 20.965], [-5.48, 1.677, 19.386], [-8.514, 1.606, 20.174], [-12.165, 1.707, 19.766], [-15.209, 1.713, 19.724], [-15.088, 4.605, 19.618], [-1.384, 4.622, 19.898], [-5.21, 4.642, 20.436], [-8.75, 4.61, 19.347], [-11.696, 4.669, 20.42]]}}, {"contact_face": "(100)", "contact_strains_percent": [0.6, -2.2], "area_angstrom2": 73.8, "formula": "As39Ga18In20Sn36", "electron_barrier_eV": 0.03, "hole_barrier_eV": 0.49, "interface_energy_J_per_m2": 0.44, "rough_electron_barriers_at_the_semiconductors_upper_and_lower_faces_from_the_field_in_its_middle_eV": [-0.05, 0.11], "k_mesh": [4, 2, 1], "largest_force_eV_per_angstrom": 0.074, "relaxation_settled": true, "thickest_mixed_layer_angstrom": 0.2, "contact_atoms": 36, "contact_atoms_over_3.6_angstrom_from_the_semiconductors": 26, "structure_from_the_learned_potential": {"lattice_angstrom": [[0.0, 5.92, 0.0], [-12.462, 0.0, 0.0], [3.425, 1.472, 41.905]], "species": ["Sn", "Sn", "Sn", "Sn", "Sn", "Sn", "Sn", "Sn", "Sn", "Sn", "Sn", "Sn", "In", "As", "In", "In", "As", "As", "As", "Ga", "Ga", "Ga", "As", "As", "As", "As", "As", "In", "In", "In", "Ga", "Ga", "Ga", "As", "As", "As", "As", "In", "As", "In", "As", "In", "Ga", "As", "Ga", "As", "Ga", "As", "As", "In", "As", "In", "As", "In", "Ga", "As", "Ga", "As", "Ga", "As", "As", "In", "As", "In", "As", "In", "Ga", "As", "Ga", "As", "Ga", "As", "As", "As", "As", "In", "In", "In", "Ga", "Ga", "Ga", "As", "As", "As", "As", "As", "As", "In", "Sn", "In", "Sn", "Sn", "Sn", "Sn", "Sn", "Sn", "Sn", "Sn", "Sn", "Sn", "Sn", "Sn", "Sn", "Sn", "Sn", "Sn", "Sn", "Sn", "Sn", "Sn", "Sn", "Sn", "Sn"], "cartesian_positions_angstrom": [[-7.346, 2.804, -18.682], [-1.096, 2.824, -18.606], [-4.28, 2.867, -18.862], [-10.279, 3.02, -18.066], [-10.329, 5.87, -18.535], [-7.098, 5.765, -18.156], [-1.101, 5.765, -18.05], [-4.094, 5.834, -18.091], [-10.37, 1.46, -15.709], [-7.607, 0.556, -15.331], [-0.639, 0.578, -15.277], [-4.152, 0.662, -15.232], [-2.095, 2.722, -13.647], [-4.151, 4.473, -13.558], [-6.209, 2.72, -13.645], [-10.372, 3.259, -13.56], [-8.12, 4.608, -13.467], [-0.167, 4.596, -13.455], [-10.377, 1.422, -11.551], [-4.146, 5.808, -11.412], [-0.024, 5.954, -11.387], [-8.27, 5.955, -11.391], [-2.122, 1.34, -11.408], [-6.171, 1.339, -11.408], [-8.32, 4.559, -9.347], [-12.444, 4.559, -9.344], [-4.15, 4.542, -9.305], [-10.383, 2.936, -9.399], [-2.072, 2.969, -9.35], [-6.23, 2.97, -9.349], [-12.452, 5.918, -7.265], [-8.314, 5.917, -7.266], [-4.152, 5.938, -7.255], [-10.382, 1.372, -7.288], [-2.064, 1.365, -7.274], [-6.238, 1.365, -7.273], [-8.308, 4.557, -5.193], [-10.385, 2.96, -5.193], [-4.154, 4.557, -5.193], [-6.231, 2.96, -5.193], [-12.462, 4.557, -5.193], [-2.077, 2.96, -5.193], [-8.308, 0.0, -3.116], [-10.385, 1.363, -3.116], [-4.154, 0.0, -3.116], [-6.231, 1.363, -3.116], [-12.462, 0.0, -3.116], [-2.077, 1.363, -3.116], [-8.308, 4.557, -1.038], [-10.385, 2.96, -1.038], [-4.154, 4.557, -1.038], [-6.231, 2.96, -1.038], [-12.462, 4.557, -1.038], [-2.077, 2.96, -1.038], [-8.308, 0.0, 1.038], [-10.385, 1.363, 1.038], [-4.154, 0.0, 1.038], [-6.231, 1.363, 1.038], [-12.462, 0.0, 1.038], [-2.077, 1.363, 1.038], [-8.308, 4.557, 3.116], [-10.385, 2.96, 3.116], [-4.154, 4.557, 3.116], [-6.231, 2.96, 3.116], [-12.462, 4.557, 3.116], [-2.077, 2.96, 3.116], [-8.308, 0.0, 5.193], [-10.385, 1.363, 5.193], [-4.154, 0.0, 5.193], [-6.231, 1.363, 5.193], [-12.462, 0.0, 5.193], [-2.077, 1.363, 5.193], [-8.31, 4.541, 7.269], [-12.451, 4.544, 7.258], [-4.172, 4.555, 7.268], [-2.084, 2.993, 7.231], [-10.377, 2.934, 7.286], [-6.242, 2.932, 7.295], [-8.305, 5.893, 9.337], [-12.455, 5.908, 9.311], [-4.169, 5.927, 9.322], [-2.071, 1.37, 9.311], [-10.386, 1.34, 9.389], [-6.242, 1.348, 9.411], [-8.327, 4.476, 11.368], [-4.13, 4.444, 11.338], [-0.045, 4.628, 11.427], [-10.476, 2.947, 11.466], [-2.015, 2.894, 11.44], [-6.242, 2.848, 11.586], [-8.446, 5.712, 13.723], [-3.974, 5.4, 13.845], [-6.101, 1.309, 13.959], [-10.507, 1.718, 13.997], [-1.956, 1.457, 13.882], [0.106, 5.423, 14.19], [-9.149, 3.699, 15.631], [-2.986, 3.342, 15.809], [-6.589, 2.744, 16.365], [-0.673, 4.547, 17.176], [-9.908, 5.374, 17.87], [-11.974, 1.517, 17.096], [-5.062, 4.868, 17.662], [-2.758, 0.899, 17.563], [-7.242, 0.769, 18.283], [-1.772, 4.36, 20.15], [-4.903, 4.139, 20.466], [-7.962, 4.312, 21.057], [-11.148, 4.372, 20.46], [-11.712, 1.457, 20.111], [-2.331, 1.415, 20.427], [-5.384, 1.234, 20.703], [-8.737, 1.404, 20.86]]}, "structure_relaxed_in_r2scan": {"lattice_angstrom": [[0.0, 5.92, 0.0], [-12.462, 0.0, 0.0], [3.381, 1.401, 41.85]], "species": ["Sn", "Sn", "Sn", "Sn", "Sn", "Sn", "Sn", "Sn", "Sn", "Sn", "Sn", "Sn", "In", "As", "In", "In", "As", "As", "As", "Ga", "Ga", "Ga", "As", "As", "As", "As", "As", "In", "In", "In", "Ga", "Ga", "Ga", "As", "As", "As", "As", "In", "As", "In", "As", "In", "Ga", "As", "Ga", "As", "Ga", "As", "As", "In", "As", "In", "As", "In", "Ga", "As", "Ga", "As", "Ga", "As", "As", "In", "As", "In", "As", "In", "Ga", "As", "Ga", "As", "Ga", "As", "As", "As", "As", "In", "In", "In", "Ga", "Ga", "Ga", "As", "As", "As", "As", "As", "As", "In", "Sn", "In", "Sn", "Sn", "Sn", "Sn", "Sn", "Sn", "Sn", "Sn", "Sn", "Sn", "Sn", "Sn", "Sn", "Sn", "Sn", "Sn", "Sn", "Sn", "Sn", "Sn", "Sn", "Sn", "Sn"], "cartesian_positions_angstrom": [[-7.422, 2.75, -18.612], [-1.201, 2.738, -18.595], [-4.373, 2.77, -18.671], [-10.319, 3.154, -17.972], [-10.279, 5.99, -18.506], [-7.096, 5.696, -18.175], [-1.148, 5.64, -17.954], [-4.081, 5.742, -17.921], [-10.376, 1.416, -15.721], [-7.609, 0.54, -15.369], [-0.625, 0.571, -15.253], [-4.126, 0.689, -15.159], [-2.078, 2.724, -13.676], [-4.155, 4.456, -13.549], [-6.228, 2.704, -13.708], [-10.356, 3.217, -13.554], [-8.127, 4.605, -13.466], [-0.146, 4.581, -13.44], [-10.373, 1.416, -11.527], [-4.152, 5.811, -11.428], [-0.018, 5.952, -11.38], [-8.262, 5.956, -11.39], [-2.117, 1.344, -11.419], [-6.175, 1.357, -11.424], [-8.313, 4.564, -9.34], [-12.444, 4.562, -9.332], [-4.15, 4.554, -9.306], [-10.378, 2.949, -9.39], [-2.075, 2.978, -9.368], [-6.224, 2.976, -9.367], [-12.455, 5.924, -7.263], [-8.308, 5.923, -7.266], [-4.151, 5.94, -7.259], [-10.381, 1.371, -7.284], [-2.066, 1.372, -7.282], [-6.235, 1.372, -7.28], [-8.308, 4.557, -5.193], [-10.385, 2.96, -5.193], [-4.154, 4.557, -5.193], [-6.231, 2.96, -5.193], [-12.462, 4.557, -5.193], [-2.077, 2.96, -5.193], [-8.308, 0.0, -3.116], [-10.385, 1.363, -3.116], [-4.154, 0.0, -3.116], [-6.231, 1.363, -3.116], [-12.462, 0.0, -3.116], [-2.077, 1.363, -3.116], [-8.308, 4.557, -1.038], [-10.385, 2.96, -1.038], [-4.154, 4.557, -1.038], [-6.231, 2.96, -1.038], [-12.462, 4.557, -1.038], [-2.077, 2.96, -1.038], [-8.308, 0.0, 1.038], [-10.385, 1.363, 1.038], [-4.154, 0.0, 1.038], [-6.231, 1.363, 1.038], [-12.462, 0.0, 1.038], [-2.077, 1.363, 1.038], [-8.308, 4.557, 3.116], [-10.385, 2.96, 3.116], [-4.154, 4.557, 3.116], [-6.231, 2.96, 3.116], [-12.462, 4.557, 3.116], [-2.077, 2.96, 3.116], [-8.308, 0.0, 5.193], [-10.385, 1.363, 5.193], [-4.154, 0.0, 5.193], [-6.231, 1.363, 5.193], [-12.462, 0.0, 5.193], [-2.077, 1.363, 5.193], [-8.296, 4.547, 7.262], [-12.442, 4.552, 7.256], [-4.159, 4.567, 7.271], [-2.075, 2.995, 7.241], [-10.368, 2.94, 7.289], [-6.222, 2.94, 7.302], [-8.279, 5.905, 9.332], [-12.444, 5.909, 9.322], [-4.148, 5.93, 9.343], [-2.054, 1.374, 9.306], [-10.367, 1.342, 9.374], [-6.218, 1.358, 9.413], [-8.284, 4.483, 11.346], [-4.11, 4.446, 11.36], [-0.02, 4.668, 11.447], [-10.464, 2.988, 11.42], [-1.973, 2.9, 11.45], [-6.208, 2.838, 11.609], [-8.389, 5.762, 13.678], [-3.882, 5.435, 13.858], [-6.027, 1.318, 13.995], [-10.405, 1.783, 13.921], [-1.84, 1.469, 13.883], [0.254, 5.509, 14.275], [-9.115, 3.732, 15.526], [-3.008, 3.262, 15.771], [-6.604, 2.718, 16.4], [-0.775, 4.57, 17.178], [-10.032, 5.424, 17.693], [-12.048, 1.595, 16.998], [-5.229, 4.95, 17.655], [-2.832, 0.851, 17.647], [-7.415, 0.778, 18.322], [-1.619, 4.302, 20.284], [-4.694, 4.008, 20.354], [-7.893, 4.185, 21.107], [-11.014, 4.32, 20.328], [-11.943, 1.414, 19.984], [-2.495, 1.38, 20.525], [-5.532, 1.134, 20.627], [-8.993, 1.285, 20.972]]}}, {"contact_face": "(101)", "contact_strains_percent": [0.6, -6.9], "area_angstrom2": 73.8, "formula": "As39Ga18In18Sn36", "electron_barrier_eV": -0.24, "hole_barrier_eV": 0.76, "interface_energy_J_per_m2": 0.41, "rough_electron_barriers_at_the_semiconductors_upper_and_lower_faces_from_the_field_in_its_middle_eV": [-0.43, -0.04], "k_mesh": [4, 2, 1], "largest_force_eV_per_angstrom": 0.099, "relaxation_settled": true, "thickest_mixed_layer_angstrom": 0.2, "contact_atoms": 36, "contact_atoms_over_3.6_angstrom_from_the_semiconductors": 25, "structure_from_the_learned_potential": {"lattice_angstrom": [[0.0, 5.92, 0.0], [-12.462, 0.0, 0.0], [1.477, 1.926, 41.138]], "species": ["Sn", "Sn", "Sn", "Sn", "Sn", "Sn", "Sn", "Sn", "Sn", "Sn", "Sn", "Sn", "In", "Sn", "As", "In", "As", "As", "As", "Ga", "Ga", "As", "Ga", "As", "As", "As", "As", "In", "In", "In", "Ga", "Ga", "Ga", "As", "As", "As", "As", "In", "As", "In", "As", "In", "Ga", "As", "Ga", "As", "Ga", "As", "As", "In", "As", "In", "As", "In", "Ga", "As", "Ga", "As", "Ga", "As", "As", "In", "As", "In", "As", "In", "Ga", "As", "Ga", "As", "Ga", "As", "As", "As", "As", "In", "In", "In", "Ga", "As", "Ga", "Ga", "As", "As", "As", "As", "Sn", "As", "Sn", "In", "Sn", "Sn", "Sn", "Sn", "Sn", "Sn", "Sn", "Sn", "Sn", "Sn", "Sn", "Sn", "Sn", "Sn", "Sn", "Sn", "Sn", "Sn", "Sn", "Sn", "Sn"], "cartesian_positions_angstrom": [[-10.469, 5.799, -18.575], [-1.033, 2.724, -18.645], [-7.32, 2.746, -18.554], [-4.172, 2.752, -18.447], [-7.222, 5.692, -18.264], [-10.406, 2.912, -18.245], [-4.132, 5.699, -18.236], [-1.081, 5.679, -18.058], [-10.307, 1.459, -15.785], [-7.548, 0.494, -15.383], [-4.194, 0.614, -15.31], [-0.594, 0.552, -15.303], [-2.048, 2.662, -13.674], [-6.222, 2.715, -13.697], [-4.131, 4.427, -13.56], [-10.374, 3.201, -13.59], [-0.156, 4.576, -13.46], [-8.124, 4.601, -13.435], [-10.382, 1.407, -11.552], [-4.135, 5.804, -11.425], [-0.018, 5.921, -11.388], [-2.11, 1.319, -11.416], [-8.28, 5.965, -11.371], [-6.169, 1.365, -11.417], [-12.443, 4.545, -9.34], [-8.322, 4.563, -9.341], [-4.147, 4.55, -9.312], [-10.383, 2.928, -9.401], [-2.074, 2.959, -9.356], [-6.228, 2.99, -9.334], [-12.453, 5.913, -7.263], [-8.316, 5.92, -7.257], [-4.147, 5.938, -7.25], [-10.383, 1.37, -7.289], [-2.064, 1.365, -7.276], [-6.237, 1.363, -7.28], [-8.308, 4.557, -5.193], [-10.385, 2.96, -5.193], [-4.154, 4.557, -5.193], [-6.231, 2.96, -5.193], [-12.462, 4.557, -5.193], [-2.077, 2.96, -5.193], [-8.308, 0.0, -3.116], [-10.385, 1.363, -3.116], [-4.154, 0.0, -3.116], [-6.231, 1.363, -3.116], [-12.462, 0.0, -3.116], [-2.077, 1.363, -3.116], [-8.308, 4.557, -1.038], [-10.385, 2.96, -1.038], [-4.154, 4.557, -1.038], [-6.231, 2.96, -1.038], [-12.462, 4.557, -1.038], [-2.077, 2.96, -1.038], [-8.308, 0.0, 1.038], [-10.385, 1.363, 1.038], [-4.154, 0.0, 1.038], [-6.231, 1.363, 1.038], [-12.462, 0.0, 1.038], [-2.077, 1.363, 1.038], [-8.308, 4.557, 3.116], [-10.385, 2.96, 3.116], [-4.154, 4.557, 3.116], [-6.231, 2.96, 3.116], [-12.462, 4.557, 3.116], [-2.077, 2.96, 3.116], [-8.308, 0.0, 5.193], [-10.385, 1.363, 5.193], [-4.154, 0.0, 5.193], [-6.231, 1.363, 5.193], [-12.462, 0.0, 5.193], [-2.077, 1.363, 5.193], [-12.425, 4.512, 7.207], [-4.202, 4.549, 7.27], [-8.31, 4.555, 7.311], [-2.1, 3.021, 7.195], [-6.257, 2.921, 7.306], [-10.352, 2.903, 7.315], [-12.467, 5.921, 9.186], [-2.092, 1.344, 9.217], [-4.132, 5.849, 9.354], [-8.34, 5.901, 9.398], [-6.221, 1.33, 9.472], [-10.413, 1.379, 9.492], [-0.147, 4.635, 11.258], [-4.026, 4.316, 11.41], [-1.898, 2.675, 11.451], [-8.295, 4.471, 11.47], [-6.204, 2.816, 11.688], [-10.503, 3.016, 11.634], [-0.916, 0.495, 13.178], [-8.51, 5.735, 13.868], [-3.604, 5.466, 13.88], [-10.819, 1.605, 14.067], [-5.989, 1.231, 14.078], [-8.915, 4.583, 16.497], [-5.769, 1.861, 16.909], [-12.016, 1.807, 16.774], [-2.897, 4.608, 16.623], [-2.635, 1.67, 17.074], [-5.921, 4.789, 17.27], [-11.998, 4.752, 17.12], [-8.869, 1.661, 17.183], [-4.227, 4.705, 19.939], [-7.395, 1.762, 19.926], [-10.481, 4.724, 19.833], [-13.694, 1.75, 19.824], [-13.64, 4.711, 19.856], [-4.312, 1.746, 19.844], [-7.429, 4.716, 19.935], [-10.595, 1.768, 19.729]]}, "structure_relaxed_in_r2scan": {"lattice_angstrom": [[0.0, 5.92, 0.0], [-12.462, 0.0, 0.0], [1.433, 1.987, 40.946]], "species": ["Sn", "Sn", "Sn", "Sn", "Sn", "Sn", "Sn", "Sn", "Sn", "Sn", "Sn", "Sn", "In", "Sn", "As", "In", "As", "As", "As", "Ga", "Ga", "As", "Ga", "As", "As", "As", "As", "In", "In", "In", "Ga", "Ga", "Ga", "As", "As", "As", "As", "In", "As", "In", "As", "In", "Ga", "As", "Ga", "As", "Ga", "As", "As", "In", "As", "In", "As", "In", "Ga", "As", "Ga", "As", "Ga", "As", "As", "In", "As", "In", "As", "In", "Ga", "As", "Ga", "As", "Ga", "As", "As", "As", "As", "In", "In", "In", "Ga", "As", "Ga", "Ga", "As", "As", "As", "As", "Sn", "As", "Sn", "In", "Sn", "Sn", "Sn", "Sn", "Sn", "Sn", "Sn", "Sn", "Sn", "Sn", "Sn", "Sn", "Sn", "Sn", "Sn", "Sn", "Sn", "Sn", "Sn", "Sn", "Sn"], "cartesian_positions_angstrom": [[-10.457, 5.77, -18.473], [-1.044, 2.656, -18.548], [-7.192, 2.654, -18.417], [-4.15, 2.713, -18.06], [-7.26, 5.616, -18.098], [-10.453, 2.86, -18.279], [-4.182, 5.648, -18.187], [-1.079, 5.614, -18.067], [-10.4, 1.489, -15.743], [-7.739, 0.456, -15.326], [-4.069, 0.696, -15.329], [-0.63, 0.524, -15.306], [-2.07, 2.69, -13.725], [-6.168, 2.634, -13.773], [-4.138, 4.481, -13.597], [-10.381, 3.242, -13.607], [-0.176, 4.583, -13.422], [-8.099, 4.545, -13.402], [-10.382, 1.416, -11.559], [-4.128, 5.825, -11.45], [-0.028, 5.953, -11.376], [-2.11, 1.364, -11.427], [-8.273, 5.962, -11.371], [-6.171, 1.367, -11.43], [-12.442, 4.558, -9.33], [-8.321, 4.566, -9.328], [-4.144, 4.567, -9.317], [-10.38, 2.933, -9.414], [-2.075, 2.978, -9.371], [-6.22, 3.0, -9.367], [-12.452, 5.922, -7.267], [-8.312, 5.928, -7.262], [-4.149, 5.946, -7.262], [-10.382, 1.376, -7.285], [-2.065, 1.375, -7.28], [-6.235, 1.376, -7.288], [-8.308, 4.557, -5.193], [-10.385, 2.96, -5.193], [-4.154, 4.557, -5.193], [-6.231, 2.96, -5.193], [-12.462, 4.557, -5.193], [-2.077, 2.96, -5.193], [-8.308, 0.0, -3.116], [-10.385, 1.363, -3.116], [-4.154, 0.0, -3.116], [-6.231, 1.363, -3.116], [-12.462, 0.0, -3.116], [-2.077, 1.363, -3.116], [-8.308, 4.557, -1.038], [-10.385, 2.96, -1.038], [-4.154, 4.557, -1.038], [-6.231, 2.96, -1.038], [-12.462, 4.557, -1.038], [-2.077, 2.96, -1.038], [-8.308, 0.0, 1.038], [-10.385, 1.363, 1.038], [-4.154, 0.0, 1.038], [-6.231, 1.363, 1.038], [-12.462, 0.0, 1.038], [-2.077, 1.363, 1.038], [-8.308, 4.557, 3.116], [-10.385, 2.96, 3.116], [-4.154, 4.557, 3.116], [-6.231, 2.96, 3.116], [-12.462, 4.557, 3.116], [-2.077, 2.96, 3.116], [-8.308, 0.0, 5.193], [-10.385, 1.363, 5.193], [-4.154, 0.0, 5.193], [-6.231, 1.363, 5.193], [-12.462, 0.0, 5.193], [-2.077, 1.363, 5.193], [-12.426, 4.516, 7.205], [-4.197, 4.557, 7.264], [-8.304, 4.566, 7.298], [-2.1, 3.015, 7.217], [-6.25, 2.921, 7.322], [-10.344, 2.909, 7.328], [-12.459, 5.921, 9.201], [-2.08, 1.345, 9.226], [-4.128, 5.857, 9.369], [-8.34, 5.91, 9.4], [-6.22, 1.34, 9.469], [-10.409, 1.392, 9.488], [-0.116, 4.64, 11.274], [-4.025, 4.346, 11.416], [-1.905, 2.703, 11.467], [-8.294, 4.496, 11.458], [-6.216, 2.836, 11.692], [-10.483, 2.999, 11.685], [-0.886, 0.511, 13.176], [-8.5, 5.66, 13.948], [-3.586, 5.555, 13.842], [-10.779, 1.587, 14.149], [-5.998, 1.258, 14.13], [-9.047, 4.541, 16.608], [-5.753, 1.848, 16.966], [-12.04, 1.802, 16.855], [-2.916, 4.534, 16.492], [-2.616, 1.631, 16.997], [-5.868, 4.764, 17.266], [-12.246, 4.736, 17.041], [-8.762, 1.644, 17.089], [-4.177, 4.688, 19.921], [-7.45, 1.75, 19.859], [-10.443, 4.702, 19.668], [-13.727, 1.72, 19.795], [-13.619, 4.689, 19.844], [-4.288, 1.727, 19.74], [-7.382, 4.71, 19.906], [-10.554, 1.736, 19.607]]}}, {"contact_face": "(110)", "contact_strains_percent": [-0.5, -6.8], "area_angstrom2": 98.4, "formula": "As48Ga23In22Sn64", "electron_barrier_eV": -0.19, "hole_barrier_eV": 0.71, "interface_energy_J_per_m2": 0.41, "k_mesh": [4, 2, 1], "largest_force_eV_per_angstrom": 0.044, "relaxation_settled": true, "thickest_mixed_layer_angstrom": 0.0, "contact_atoms": 64, "contact_atoms_over_3.6_angstrom_from_the_semiconductors": 48, "structure_from_the_learned_potential": {"lattice_angstrom": [[8.308, 0.0, 0.0], [0.0, 11.84, 0.0], [3.088, 0.618, 43.271]], "species": ["Sn", "Sn", "Sn", "Sn", "Sn", "Sn", "Sn", "Sn", "Sn", "Sn", "Sn", "Sn", "Sn", "Sn", "Sn", "Sn", "As", "As", "As", "Ga", "Ga", "Ga", "As", "As", "As", "As", "In", "In", "In", "As", "In", "Ga", "Ga", "Ga", "Ga", "As", "As", "As", "As", "As", "In", "As", "In", "As", "In", "As", "In", "Ga", "As", "Ga", "As", "Ga", "As", "Ga", "As", "As", "In", "As", "In", "As", "In", "As", "In", "Ga", "As", "Ga", "As", "Ga", "As", "Ga", "As", "As", "In", "As", "In", "As", "In", "As", "In", "Ga", "As", "Ga", "As", "Ga", "As", "Ga", "As", "As", "As", "As", "As", "In", "In", "In", "In", "Ga", "Ga", "Ga", "As", "Ga", "As", "As", "As", "As", "As", "As", "In", "As", "In", "Sn", "Sn", "Sn", "Sn", "Sn", "Sn", "Sn", "Sn", "Sn", "Sn", "Sn", "Sn", "Sn", "Sn", "Sn", "Sn", "Sn", "Sn", "Sn", "Sn", "Sn", "Sn", "Sn", "Sn", "Sn", "Sn", "Sn", "Sn", "Sn", "Sn", "Sn", "Sn", "Sn", "Sn", "Sn", "Sn", "Sn", "Sn", "Sn", "Sn", "Sn", "Sn", "Sn", "Sn", "Sn", "Sn", "Sn", "Sn"], "cartesian_positions_angstrom": [[5.409, 1.251, -16.423], [0.709, 4.527, -16.56], [4.287, 5.596, -16.289], [3.302, 10.509, -16.834], [7.064, 10.529, -16.547], [2.109, 1.232, -16.168], [8.12, 7.43, -16.186], [4.195, 8.336, -15.226], [1.612, 8.375, -14.018], [6.309, 2.482, -13.905], [8.342, 10.734, -13.858], [2.122, 2.653, -13.678], [4.288, 4.42, -13.654], [-0.017, 4.458, -13.743], [5.858, 9.381, -13.186], [4.387, 11.445, -11.562], [2.004, 7.326, -11.573], [6.343, 1.411, -11.456], [2.212, 1.24, -11.462], [0.067, 11.831, -11.407], [4.113, 5.965, -11.48], [8.258, 5.958, -11.47], [6.168, 7.372, -11.451], [0.016, 4.567, -9.404], [4.14, 4.626, -9.386], [8.306, 10.481, -9.347], [2.121, 2.966, -9.409], [6.21, 3.034, -9.359], [2.045, 8.862, -9.399], [4.17, 10.389, -9.176], [6.268, 8.832, -9.269], [0.028, 5.89, -7.266], [0.001, 11.849, -7.259], [4.146, 5.922, -7.254], [4.145, 11.889, -7.206], [2.068, 1.392, -7.306], [6.231, 1.388, -7.311], [2.075, 7.285, -7.301], [6.257, 7.231, -7.236], [0.0, 10.478, -5.193], [6.231, 8.88, -5.193], [0.0, 4.557, -5.193], [6.231, 2.96, -5.193], [4.154, 10.478, -5.193], [2.077, 8.88, -5.193], [4.154, 4.557, -5.193], [2.077, 2.96, -5.193], [0.0, 0.0, -3.116], [6.231, 7.283, -3.116], [0.0, 5.92, -3.116], [6.231, 1.363, -3.116], [4.154, 0.0, -3.116], [2.077, 7.283, -3.116], [4.154, 5.92, -3.116], [2.077, 1.363, -3.116], [0.0, 10.478, -1.038], [6.231, 8.88, -1.038], [0.0, 4.557, -1.038], [6.231, 2.96, -1.038], [4.154, 10.478, -1.038], [2.077, 8.88, -1.038], [4.154, 4.557, -1.038], [2.077, 2.96, -1.038], [0.0, 0.0, 1.038], [6.231, 7.283, 1.038], [0.0, 5.92, 1.038], [6.231, 1.363, 1.038], [4.154, 0.0, 1.038], [2.077, 7.283, 1.038], [4.154, 5.92, 1.038], [2.077, 1.363, 1.038], [0.0, 10.478, 3.116], [6.231, 8.88, 3.116], [0.0, 4.557, 3.116], [6.231, 2.96, 3.116], [4.154, 10.478, 3.116], [2.077, 8.88, 3.116], [4.154, 4.557, 3.116], [2.077, 2.96, 3.116], [0.0, 0.0, 5.193], [6.231, 7.283, 5.193], [0.0, 5.92, 5.193], [6.231, 1.363, 5.193], [4.154, 0.0, 5.193], [2.077, 7.283, 5.193], [4.154, 5.92, 5.193], [2.077, 1.363, 5.193], [4.14, 4.523, 7.246], [0.004, 4.523, 7.246], [-0.002, 10.467, 7.244], [4.15, 10.471, 7.263], [6.225, 8.889, 7.268], [2.075, 8.885, 7.27], [6.225, 2.929, 7.292], [2.073, 2.906, 7.312], [4.167, 5.91, 9.267], [-0.033, 5.92, 9.263], [-0.009, 11.809, 9.298], [6.217, 7.302, 9.372], [4.158, 11.801, 9.335], [2.071, 7.278, 9.375], [6.227, 1.327, 9.412], [2.076, 1.32, 9.454], [-0.086, 10.256, 11.269], [4.219, 10.282, 11.354], [4.152, 4.595, 11.319], [6.214, 2.994, 11.453], [8.29, 4.578, 11.301], [2.069, 3.018, 11.501], [6.224, 8.428, 11.797], [2.066, 8.734, 11.6], [8.243, 11.535, 13.6], [4.13, 11.508, 13.752], [6.181, 1.563, 13.887], [2.038, 1.529, 13.912], [8.049, 6.101, 13.512], [4.457, 6.137, 13.525], [6.278, 4.655, 15.425], [2.042, 7.884, 14.396], [2.127, 4.838, 15.091], [5.954, 7.81, 15.958], [3.802, 9.773, 16.032], [8.232, 9.584, 15.68], [6.726, 1.662, 16.728], [1.864, 1.438, 16.807], [4.106, 5.23, 17.456], [4.275, 2.353, 18.265], [8.59, 5.72, 17.279], [2.463, 7.567, 18.486], [6.11, 10.816, 17.785], [0.288, 3.148, 18.581], [6.63, 7.529, 18.77], [1.539, 10.578, 17.929], [1.47, 5.636, 20.696], [2.512, 2.818, 20.674], [5.447, 5.461, 20.584], [0.357, 8.594, 20.58], [3.852, -0.385, 19.84], [6.423, 2.587, 20.511], [4.378, 8.551, 20.557], [7.694, -0.348, 20.274], [4.269, 3.582, 23.035], [5.165, 0.562, 22.442], [0.015, 3.554, 22.716], [3.398, 6.49, 22.748], [6.39, 9.571, 22.478], [1.606, 0.442, 22.144], [7.444, 6.48, 22.576], [2.377, 9.476, 22.665], [1.789, 3.773, 25.084], [3.227, 1.148, 24.801], [6.395, 3.83, 25.231], [1.111, 6.782, 24.976], [4.218, 9.893, 24.978], [7.623, 0.798, 24.051], [5.301, 7.115, 24.994], [8.462, 9.664, 24.666]]}, "structure_relaxed_in_r2scan": {"lattice_angstrom": [[8.308, 0.0, 0.0], [0.0, 11.84, 0.0], [3.207, 0.659, 43.262]], "species": ["Sn", "Sn", "Sn", "Sn", "Sn", "Sn", "Sn", "Sn", "Sn", "Sn", "Sn", "Sn", "Sn", "Sn", "Sn", "Sn", "As", "As", "As", "Ga", "Ga", "Ga", "As", "As", "As", "As", "In", "In", "In", "As", "In", "Ga", "Ga", "Ga", "Ga", "As", "As", "As", "As", "As", "In", "As", "In", "As", "In", "As", "In", "Ga", "As", "Ga", "As", "Ga", "As", "Ga", "As", "As", "In", "As", "In", "As", "In", "As", "In", "Ga", "As", "Ga", "As", "Ga", "As", "Ga", "As", "As", "In", "As", "In", "As", "In", "As", "In", "Ga", "As", "Ga", "As", "Ga", "As", "Ga", "As", "As", "As", "As", "As", "In", "In", "In", "In", "Ga", "Ga", "Ga", "As", "Ga", "As", "As", "As", "As", "As", "As", "In", "As", "In", "Sn", "Sn", "Sn", "Sn", "Sn", "Sn", "Sn", "Sn", "Sn", "Sn", "Sn", "Sn", "Sn", "Sn", "Sn", "Sn", "Sn", "Sn", "Sn", "Sn", "Sn", "Sn", "Sn", "Sn", "Sn", "Sn", "Sn", "Sn", "Sn", "Sn", "Sn", "Sn", "Sn", "Sn", "Sn", "Sn", "Sn", "Sn", "Sn", "Sn", "Sn", "Sn", "Sn", "Sn", "Sn", "Sn", "Sn", "Sn"], "cartesian_positions_angstrom": [[5.329, 1.179, -16.379], [0.66, 4.487, -16.59], [4.312, 5.652, -16.282], [3.226, 10.56, -16.78], [6.986, 10.382, -16.493], [1.822, 1.127, -16.026], [8.092, 7.379, -16.119], [4.182, 8.367, -15.206], [1.605, 8.388, -13.99], [6.363, 2.468, -13.937], [8.427, 10.814, -13.901], [2.157, 2.683, -13.65], [4.346, 4.413, -13.676], [0.016, 4.467, -13.733], [5.912, 9.41, -13.216], [4.334, 11.472, -11.592], [2.026, 7.316, -11.563], [6.327, 1.416, -11.476], [2.192, 1.299, -11.418], [0.068, 11.86, -11.426], [4.136, 5.953, -11.512], [8.268, 5.956, -11.478], [6.189, 7.373, -11.482], [-0.002, 4.577, -9.392], [4.148, 4.641, -9.379], [8.31, 10.487, -9.353], [2.113, 3.004, -9.387], [6.202, 3.024, -9.386], [2.056, 8.87, -9.413], [4.183, 10.394, -9.182], [6.275, 8.828, -9.301], [0.024, 5.894, -7.276], [0.004, 11.845, -7.276], [4.148, 5.928, -7.263], [4.153, 11.886, -7.224], [2.071, 1.392, -7.3], [6.236, 1.391, -7.31], [2.073, 7.292, -7.3], [6.255, 7.244, -7.24], [0.0, 10.478, -5.193], [6.231, 8.88, -5.193], [0.0, 4.557, -5.193], [6.231, 2.96, -5.193], [4.154, 10.478, -5.193], [2.077, 8.88, -5.193], [4.154, 4.557, -5.193], [2.077, 2.96, -5.193], [0.0, 0.0, -3.116], [6.231, 7.283, -3.116], [0.0, 5.92, -3.116], [6.231, 1.363, -3.116], [4.154, 0.0, -3.116], [2.077, 7.283, -3.116], [4.154, 5.92, -3.116], [2.077, 1.363, -3.116], [0.0, 10.478, -1.038], [6.231, 8.88, -1.038], [0.0, 4.557, -1.038], [6.231, 2.96, -1.038], [4.154, 10.478, -1.038], [2.077, 8.88, -1.038], [4.154, 4.557, -1.038], [2.077, 2.96, -1.038], [0.0, 0.0, 1.038], [6.231, 7.283, 1.038], [0.0, 5.92, 1.038], [6.231, 1.363, 1.038], [4.154, 0.0, 1.038], [2.077, 7.283, 1.038], [4.154, 5.92, 1.038], [2.077, 1.363, 1.038], [0.0, 10.478, 3.116], [6.231, 8.88, 3.116], [0.0, 4.557, 3.116], [6.231, 2.96, 3.116], [4.154, 10.478, 3.116], [2.077, 8.88, 3.116], [4.154, 4.557, 3.116], [2.077, 2.96, 3.116], [0.0, 0.0, 5.193], [6.231, 7.283, 5.193], [0.0, 5.92, 5.193], [6.231, 1.363, 5.193], [4.154, 0.0, 5.193], [2.077, 7.283, 5.193], [4.154, 5.92, 5.193], [2.077, 1.363, 5.193], [4.145, 4.524, 7.23], [0.003, 4.523, 7.234], [-0.005, 10.462, 7.232], [4.156, 10.462, 7.245], [6.229, 8.872, 7.294], [2.076, 8.883, 7.285], [6.226, 2.922, 7.313], [2.077, 2.906, 7.323], [4.17, 5.903, 9.261], [-0.035, 5.918, 9.258], [-0.003, 11.792, 9.303], [6.216, 7.296, 9.395], [4.167, 11.778, 9.33], [2.073, 7.267, 9.368], [6.231, 1.315, 9.414], [2.085, 1.295, 9.427], [-0.102, 10.239, 11.253], [4.238, 10.25, 11.33], [4.129, 4.549, 11.28], [6.208, 2.975, 11.48], [8.311, 4.521, 11.256], [2.073, 2.945, 11.502], [6.23, 8.39, 11.873], [2.064, 8.735, 11.594], [8.224, 11.515, 13.592], [4.159, 11.447, 13.736], [6.167, 1.529, 13.876], [2.067, 1.451, 13.87], [8.198, 5.887, 13.55], [4.357, 6.015, 13.537], [6.276, 4.745, 15.456], [2.025, 7.856, 14.399], [2.176, 4.706, 15.129], [5.901, 7.812, 16.036], [3.736, 9.741, 16.002], [8.207, 9.559, 15.674], [6.679, 1.767, 16.674], [1.802, 1.572, 16.742], [4.069, 5.344, 17.541], [4.223, 2.445, 18.288], [8.545, 5.84, 17.308], [2.338, 7.61, 18.527], [6.098, 10.882, 17.733], [0.252, 3.214, 18.584], [6.632, 7.616, 18.83], [1.546, 10.672, 17.846], [1.514, 5.699, 20.759], [2.399, 2.861, 20.768], [5.5, 5.477, 20.562], [0.353, 8.649, 20.686], [3.846, -0.357, 19.689], [6.373, 2.586, 20.498], [4.363, 8.655, 20.528], [7.784, -0.327, 20.187], [4.238, 3.609, 23.092], [5.129, 0.579, 22.348], [-0.047, 3.626, 22.689], [3.539, 6.512, 22.716], [6.344, 9.686, 22.498], [1.6, 0.429, 22.205], [7.489, 6.515, 22.57], [2.419, 9.498, 22.7], [1.752, 3.773, 25.129], [3.225, 1.132, 24.775], [6.412, 3.727, 25.357], [1.21, 6.769, 24.895], [4.268, 9.913, 25.018], [7.57, 0.806, 24.024], [5.44, 7.148, 24.988], [8.458, 9.625, 24.597]]}}], "notes_on_the_results": {"notes": ["in cell 3 the two interfaces together are rich in the semiconductor's anions, as the search could choose among a face's endings and add atoms; a real contact with fewer to draw on could have another barrier", "in cell 2 part of the thin contact has sheared or left its crystal's sites, and the interface energy includes what that gained", "at electron barriers under 0.17 eV the Fermi level is inside r²SCAN's own conduction band, whose electrons may hold the barrier up", "the search could add or remove atoms at the chemical potentials given, as if from a reservoir, and the interface energy includes what that gained; had the two crystals been their only source, with pure elements left over or the alloy's proportions shifted, the same cells would give 0.50 J/m², or less if those elements reacted in turn", "in cells 1 and 4 the thin contact has sheared, changed its structure or lost its order, as most atoms in its middle have left its crystal's sites, and the interface energy includes what that gained", "the calculated gap is 0.2 to 0.4 eV narrower than the measured one"]}, "run_times": ["structure search with the learned potential PET-MAD, 6 runs (111 to 167 atoms): 566 to 781 s each on 16 vCPUs (AMD EPYC).", "r²SCAN relaxation in our DFT code, 3 runs (111 to 142 atoms): 143 to 231 s each on 16 vCPUs (AMD EPYC).", "r²SCAN single point in our DFT code (142 atoms): 181 s on 60 vCPUs (AMD EPYC).", "r²SCAN single point in our DFT code, 2 runs (111 to 113 atoms): 89 to 106 s each on 16 vCPUs (AMD EPYC).", "r²SCAN relaxation in our DFT code (157 atoms): 262 s on 60 vCPUs (Intel Xeon).", "r²SCAN single point in our DFT code (157 atoms): 174 s on 60 vCPUs (Intel Xeon)."]}